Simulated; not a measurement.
{"formula": "Sr5N2Se2", "space_group": "C2/m", "property": "infrared spectrum", "method": {"name": "r²SCAN+rVV10, from the harmonic vibrations at Γ and the Born charges, with the response to a field in r²SCAN", "program": "dft", "known_error": "In our tests of r²SCAN on 200 measured infrared and Raman lines of 41 crystals, half of the frequencies were within 1.6% and nine in ten within 7%, soft ones worst, but no intensity was compared with a measurement."}, "notes": ["By symmetry, the optical modes are 8Ag + 4Bg, seen in Raman spectra alone; and 4Au + 8Bu, seen in infrared spectra alone.", "Only a few kinds of bond are examined in naming a mode's motion, so it may also stretch others.", "The lines are at their harmonic, transverse frequencies. Stability away from Γ wasn't calculated. Intensities are areas, averaged over directions and for a mole of the formula as it's written. A relative one has the largest as 100, and is null where symmetry forbids the line. Brackets give the direction of the field that is absorbed. Only the main shares of the kinetic energy are given."], "caution": "Some of these results are doubtful; see the notes after them.", "structure": {"cell": {"a": 14.124, "b": 5.053, "c": 8.008, "beta": 124.79}, "sites": [["Sr", "2a", 0, 0, 0], ["Sr", "4i", 0.1185, 0, 0.7313], ["Sr", "4i", 0.3494, 0, 0.6105], ["N", "4i", 0.1138, 0, 0.4171], ["Se", "4i", 0.3782, 0, 0.0389]], "relaxed_in": "r²SCAN+rVV10", "starting_structure": "a calculated one from the Alexandria database"}, "values": {"infrared_active_lines": 12, "strongest_line_cm-1": 286, "its_intensity_km_per_mol": 1511, "total_intensity_km_per_mol": 5471, "highest_polar_longitudinal_frequency_cm-1": 425, "lines": [{"frequency_cm-1": 60, "symmetry": "Bu (⊥ b)", "relative_intensity": 9, "raman_active": false, "kinetic_energy": "Sr 92%"}, {"frequency_cm-1": 81, "symmetry": "Bg", "relative_intensity": null, "raman_active": true, "kinetic_energy": "Sr 71%, Se 29%"}, {"frequency_cm-1": 86, "symmetry": "Ag", "relative_intensity": null, "raman_active": true, "kinetic_energy": "Sr 70%, Se 28%"}, {"frequency_cm-1": 99, "symmetry": "Bu (⊥ b)", "relative_intensity": 1, "raman_active": false, "kinetic_energy": "Sr 78%, Se 21%"}, {"frequency_cm-1": 102, "symmetry": "Ag", "relative_intensity": null, "raman_active": true, "kinetic_energy": "Sr 63%, Se 36%"}, {"frequency_cm-1": 108, "symmetry": "Au (∥ b)", "relative_intensity": 4, "raman_active": false, "kinetic_energy": "Sr 90%"}, {"frequency_cm-1": 119, "symmetry": "Bu (⊥ b)", "relative_intensity": 15, "raman_active": false, "kinetic_energy": "Se 52%, Sr 45%"}, {"frequency_cm-1": 124, "symmetry": "Au (∥ b)", "relative_intensity": 0, "raman_active": false, "kinetic_energy": "Sr 75%, Se 23%"}, {"frequency_cm-1": 124, "symmetry": "Ag", "relative_intensity": null, "raman_active": true, "kinetic_energy": "Sr 88%"}, {"frequency_cm-1": 129, "symmetry": "Bu (⊥ b)", "relative_intensity": 2, "raman_active": false, "kinetic_energy": "Sr 97%"}, {"frequency_cm-1": 135, "symmetry": "Ag", "relative_intensity": null, "raman_active": true, "kinetic_energy": "Se 57%, Sr 43%"}, {"frequency_cm-1": 148, "symmetry": "Bu (⊥ b)", "relative_intensity": 33, "raman_active": false, "kinetic_energy": "Se 60%, Sr 38%"}, {"frequency_cm-1": 150, "symmetry": "Bg", "relative_intensity": null, "raman_active": true, "kinetic_energy": "Se 66%, Sr 33%"}, {"frequency_cm-1": 152, "symmetry": "Ag", "relative_intensity": null, "raman_active": true, "kinetic_energy": "Sr 51%, Se 47%"}, {"frequency_cm-1": 160, "symmetry": "Bg", "relative_intensity": null, "raman_active": true, "kinetic_energy": "Sr 94%"}, {"frequency_cm-1": 162, "symmetry": "Au (∥ b)", "relative_intensity": 11, "raman_active": false, "kinetic_energy": "Sr 59%, Se 41%"}, {"frequency_cm-1": 180, "symmetry": "Bu (⊥ b)", "relative_intensity": 4, "raman_active": false, "kinetic_energy": "Sr 93%"}, {"frequency_cm-1": 190, "symmetry": "Ag", "relative_intensity": null, "raman_active": true, "kinetic_energy": "Sr 78%, Se 21%"}, {"frequency_cm-1": 240, "symmetry": "Bu (⊥ b)", "relative_intensity": 83, "raman_active": false, "kinetic_energy": "N 88%", "motion": "stretches Sr–N"}, {"frequency_cm-1": 286, "symmetry": "Au (∥ b)", "relative_intensity": 100, "raman_active": false, "kinetic_energy": "N 94%", "motion": "stretches Sr–N"}, {"frequency_cm-1": 288, "symmetry": "Bg", "relative_intensity": null, "raman_active": true, "kinetic_energy": "N 98%", "motion": "stretches Sr–N"}, {"frequency_cm-1": 292, "symmetry": "Ag", "relative_intensity": null, "raman_active": true, "kinetic_energy": "N 97%", "motion": "stretches Sr–N"}, {"frequency_cm-1": 340, "symmetry": "Bu (⊥ b)", "relative_intensity": 100, "raman_active": false, "kinetic_energy": "N 89%", "motion": "stretches Sr–N"}, {"frequency_cm-1": 375, "symmetry": "Ag", "relative_intensity": null, "raman_active": true, "kinetic_energy": "N 96%", "motion": "stretches Sr–N"}]}, "ground_state": {"method": "r²SCAN+rVV10", "program": "dft", "energy_above_hull_meV_per_atom": 67, "magnetic_order": "none"}, "notes_on_the_results": {"notes": ["The second strongest line, at 340 cm⁻¹, is 100% as strong as the strongest, so a small error could make them change places.", "The Born charges, as means over directions and each element's atoms, are 2.18 for Sr, −3.20 for N and −2.25 for Se. A line's dipole needn't follow from the mean Born charges, since their principal values run from 1.62 to 2.89 for Sr.", "The remaining notes are on the crystal's structure and ground state.", "At its size, the gap in r²SCAN+rVV10 is typically 20 to 40% too narrow, by our tests, and can be under half the real one."]}, "run_times": {"this_property": ["r²SCAN+rVV10 finite-difference Γ-point phonons with their ground state (9 atoms, 96 k-points): 1.9 min on 16 vCPUs (Intel Xeon).", "r²SCAN DFPT permittivity and Born charges with their ground state (9 atoms, 96 k-points, further k-points of its own for the field's response): 31 s on 16 vCPUs (AMD EPYC).", "Together these used 38 vCPU-minutes."]}}